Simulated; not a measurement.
{"formula": "ZrPtAl", "space_group": "P-62c", "property": "relaxed structure and formation energy", "method": {"name": "r²SCAN", "program": "dft", "known_error": "On alloys and other crystals with few anions or none in our tests, it missed measured formation enthalpies by 0.05 eV per atom and volumes by 1.5% on average. Its competing phases and elements may have used any of our builds. Put on one zero, their energies agreed within 0.13 meV per atom in nine of ten, but about one magnetic run in fifty ended in another state."}, "notes": ["A learned potential took the relaxation's first steps, and DFT finished it. No distortion of lower symmetry was looked for, except any that an order of spins or orbitals brings, so the crystal may be unstable against one.", "The values with spin–orbit coupling rest on a further run, with no atom moved. All the others leave it out.", "The hull is built from a list of measured and predicted phases of these elements, in the same method. Most of those were relaxed by a learned potential and then loosely by DFT, which in a few left the potential's cell as it was.", "In our tests the cohesive energies of 22 transition metals missed by 0.4 eV per atom on average, and a compound carries its elements' errors in proportion.", "The states at the Fermi level are averaged over about 0.1 eV.", "A label such as Pt1 counts that element's sites, in the structure's order.", "The formation energy is relative to ω-Zr (lower in r²SCAN than its usual form), fcc Pt and fcc Al."], "caution": "Some of these results are doubtful; see the notes after them.", "structure": {"cell": {"a": 7.119, "c": 7.27}, "sites": [["Zr", "6h", 0.0186, 0.4133, 0.25], ["Pt", "2b", 0, 0, 0.25], ["Pt", "4f", "1/3", "2/3", 0.5265], ["Al", "6g", 0.743, 0, 0]], "relaxed_in": "r²SCAN", "before_relaxation": {"source": "a calculated one from the Materials Project", "space_group": "P-62c", "cell": {"a": 7.04, "c": 7.435}, "sites": [["Zr", "6h", 0.0162, 0.414, 0.25], ["Pt", "2b", 0, 0, 0.25], ["Pt", "4f", "1/3", "2/3", 0.5224], ["Al", "6g", 0.7458, 0, 0]]}}, "values": {"formation_energy_eV_per_atom": -1.14, "energy_above_hull_meV_per_atom": 0, "cohesive_energy_eV_per_atom": 6.13, "band_gap_eV": 0.0, "states_at_fermi_level_per_eV_per_atom": 0.64, "unenhanced_sommerfeld_coefficient_mJ_per_K2_per_mol_of_atoms": 1.51, "density_g_per_cm3": 9.78, "volume_Å3_per_atom": 17.73, "magnetic_order": "none", "formation_energy_with_spin_orbit_eV_per_atom": -1.143, "band_gap_with_spin_orbit_eV": 0.0, "states_at_fermi_level_with_spin_orbit_per_eV_per_atom": 0.47, "dimensions_of_bonding": 3, "is_polar": false, "nearest_neighbours_Å": {"Pt–Al": 2.58, "Zr–Pt": 2.8}, "neighbours": {"Zr": "5 Pt (2 at 2.80 and 3 at 2.88 Å), 6 Al (2 at 3.02, 2 at 3.05 and 2 at 3.17 Å) and 4 Zr (2 at 3.56 and 2 at 3.64 Å)", "Pt1": "6 Al at 2.58 Å and 3 Zr at 2.88 Å", "Pt2": "3 Al at 2.69 Å, 6 Zr (3 at 2.80 and 3 at 2.88 Å) and 1 Pt at 3.25 Å", "Al": "4 Pt (2 at 2.58 and 2 at 2.69 Å), 6 Zr (2 at 3.02, 2 at 3.05 and 2 at 3.17 Å) and 2 Al at 3.17 Å"}, "lowest_mixture_of_other_formulas": [{"formula": "Zr6Pt7Al16", "space_group": "Fm-3m", "share_of_atoms": 0.509, "formation_energy_eV_per_atom": -1.0, "structure_is_from": "the Materials Project"}, {"formula": "ZrPt", "space_group": "Cmcm", "share_of_atoms": 0.386, "formation_energy_eV_per_atom": -1.207, "structure_is_from": "the Materials Project"}, {"formula": "Zr2PtAl3", "space_group": "P6_3/mmc", "share_of_atoms": 0.105, "formation_energy_eV_per_atom": -0.893, "structure_is_from": "Alexandria"}], "energy_above_that_mixture_meV_per_atom": -72}, "notes_on_the_results": {"notes": ["Another structure of this formula, one from the Materials Project in space group P-62m, lies 3 meV per atom above the crystal, which counts as a tie, and has nearly the same volume.", "The relaxed crystal is itself among the listed phases, one from the Materials Project, and the Materials Project or the COD lists a sample in its space group.", "No lower state came from starting with parallel or opposed spins.", "Spin–orbit coupling's change in the states at the Fermi level is so large that it may come from a sharp peak in the density of states, and is then unreliable."]}, "run_times": {"relaxation_and_ground_state": ["The learned potential PET-MAD, first guess at the structure, which DFT may not use (18 atoms): 15 s on 4 vCPUs (AMD EPYC).", "r²SCAN single point, 8 runs (18 atoms): from 10 s (180 k-points, light settings) to 31 s (7×7×7 k-mesh) on 4 vCPUs (AMD EPYC), summing to 2.6 min.", "r²SCAN single point, 5 runs (spin-polarised, light settings): from 10 s (18 atoms, 5×5×5 k-mesh) to 54 s (36 atoms, 90 k-points) on 16 vCPUs (AMD EPYC), summing to 2.5 min.", "r²SCAN relaxation (18 atoms, 135 k-points, 8 steps): 15 s on 16 vCPUs (AMD EPYC).", "r²SCAN single point with band energies (18 atoms, 6×6×6 k-mesh, bands at 80 k-points): 26 s on 16 vCPUs (AMD EPYC).", "r²SCAN single point with density of states (18 atoms, 4×4×4 k-mesh, 8×8×8 k-mesh for the density of states): 13 s on 16 vCPUs (AMD EPYC).", "r²SCAN+SOC single point with density of states (18 atoms, 4×4×4 k-mesh, 8×8×8 k-mesh for the density of states): 40 s on 16 vCPUs (AMD EPYC).", "Together these used 77 vCPU-minutes."]}}